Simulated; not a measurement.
{"formula": "Re2OBr8", "space_group": "P-1", "property": "orbital make-up of the electronic states", "method": {"name": "r²SCAN+rVV10, with Löwdin's projections of the states", "program": "our DFT code", "known_error": "In our tests on 61 crystals, our DFT code and VASP agreed within 0.05 eV on a centre and 1 point on a share nine times in ten, but another choice of orbitals often changes a share by 10 to 60% of itself, and typically moves a centre by 0.1 eV, or by 0.3 for an early metal's d and 0.7 for a metal's p."}, "notes": ["Our DFT code projects the states on free atoms' orbitals, made orthogonal by Löwdin's method, and our own script averages over energy, so counts and shares are approximate.", "A shell's centre is the mean energy of the middle 80% of its filled states, over all its element's atoms, and its marks are the means around their 10% and 90% points. Its count includes its share of the bonds, so a formally empty shell has one too.", "What a shell has below the lowest energy that is counted, as in the 2s bands of N, O and F, is left out, so its count can be short.", "Energies are from the Fermi level, and states are counted down to −12 eV. A shell may have gaps between its marks, so its centre is a mean and needn't be a level. Weight in a distant band can pull a mark far out, and the centre too.", "Densities of states are of both spins, and are converged to about 5%, except beside narrow peaks and in dips. Those at the Fermi level are averaged over about 0.1 eV, so beside a steep edge they take in its tail.", "The rest of the states lies in shells that aren't named, such as most elements' outer s, or in no orbital, as between the atoms. Most metals' empty p shells aren't projected on, so their neighbours' counts and shares take in part of that weight.", "These states are calculated without spin–orbit coupling, which would split Br 4p and Re 5d.", "The remaining notes are on the crystal's structure and ground state.", "The ground state's two gaps alone don't show whether spin–orbit coupling has inverted the bands.", "Without a U, r²SCAN+rVV10 can turn an insulating oxide or halide with moments into a metal.", "The magnetic orders were compared without spin–orbit coupling, which is strong on Re, and can change which is lowest.", "r²SCAN+rVV10 can give a metal moments that are too large, or that the real one lacks, and can choose the wrong order."], "caution": "The crystal's structure or ground state is in some doubt; see the notes after the results.", "values": {"filled_shells": {"Re 5d": {"electrons_per_atom": 5.0, "centre_eV": -3.61, "lower_mark_eV": -6.8, "upper_mark_eV": -0.3}, "O 2p": {"electrons_per_atom": 4.6, "centre_eV": -6.36, "lower_mark_eV": -8.5, "upper_mark_eV": -2.6}, "Br 4p": {"electrons_per_atom": 5.2, "centre_eV": -2.67, "lower_mark_eV": -4.9, "upper_mark_eV": -1.0}}, "states_at_the_fermi_level_per_eV_per_atom": 0.2, "mean_states_per_eV_per_atom_in_ranges_from_the_fermi_level": {"−1.5 to 0 eV": 0.75, "−0.3 to 0 eV": 0.7, "0 to 0.3 eV": 0.44, "0 to 1.5 eV": 0.4}, "shares_at_the_fermi_level_percent": {"Br 4p": 52, "Re 5d": 45, "O 2p": 1, "the rest": 1}, "states_at_the_fermi_level_per_eV_per_atom_of_its_element": {"Re 5d": 0.5, "O 2p": 0.032, "Br 4p": 0.14}}, "structure": {"cell": {"a": 6.713, "b": 6.866, "c": 7.303, "alpha": 74.03, "beta": 73.9, "gamma": 84.94}, "sites": [["Re", "2i", 0.0877, 0.2614, 0.9067], ["O", "1a", 0, 0, 0], ["Br", "2i", 0.1706, 0.6541, 0.2803], ["Br", "2i", 0.1911, 0.6356, 0.802], ["Br", "2i", 0.3203, 0.184, 0.1212], ["Br", "2i", 0.3563, 0.2076, 0.6222]], "relaxed_in": "r²SCAN+rVV10", "starting_structure": "a calculated one from the Alexandria database"}, "ground_state": {"method": "r²SCAN+rVV10", "program": "our DFT code", "energy_above_hull_meV_per_atom": 28, "magnetic_order": "antiferromagnetic"}, "notes_on_the_results": {"notes": ["Within 1.5 eV of the Fermi level the density of states, per eV and atom and averaged over about 0.1 eV, is highest (1.43) at the lower end of that range. Unaveraged, it is under 0.002, as in a gap or a very light band, from about +0.42 to +1.03 eV.", "The remaining notes are on the crystal's structure and ground state.", "The crystal's relaxation began in space group C2/m with 11 atoms in the primitive cell, and didn't keep that symmetry.", "The pattern of the opposed spins is in doubt, since the order that was lowest in rougher runs seems to lack a change of structure by which the ground state gained."]}, "run_times": {"this_property": ["Our DFT code, r²SCAN+rVV10 single point with density of states (22 atoms, 108 k-points, 500-point k-mesh for the density of states, spin-polarised): 6.5 min on 16 vCPUs (AMD EPYC)."]}}